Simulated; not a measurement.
{"formula": "LiAgSb2Se4", "space_group": "P2/m", "property": "spin–orbit splittings at the band edges", "method": {"name": "r²SCAN with spin–orbit coupling", "program": "dft", "known_error": "In our tests on 11 semiconductors with no atom heavier than tellurium, r²SCAN's split-off energies were typically 5% under the measured ones (in Carrier and Wei, arXiv:cond-mat/0403409), while its gaps are usually too narrow, and its spin splittings have had only one test against measurement (Sakano et al., arXiv:1205.3005)."}, "notes": ["The bands, and so the gap, were made self-consistent with spin–orbit coupling, with no atom moved.", "The crystal has an inversion, which with time reversal keeps every level twofold, so no band's spins are split.", "Coordinates of k are in the reciprocal axes of the conventional cell.", "The remaining notes are on the crystal's structure and ground state.", "r²SCAN puts Cu's and Ag's filled d levels too high, so such a compound's gap is typically 0.6 to 1.1 eV too narrow, and can close."], "structure": {"cell": {"a": 7.004, "b": 4.071, "c": 7.05, "beta": 109.84}, "sites": [["Li", "1a", 0, 0, 0], ["Ag", "1f", 0, 0.5, 0.5], ["Sb", "1e", 0.5, 0.5, 0], ["Sb", "1g", 0.5, 0, 0.5], ["Se", "2m", 0.2448, 0, 0.7485], ["Se", "2n", 0.2452, 0.5, 0.2464]], "relaxed_in": "r²SCAN", "starting_structure": "a calculated one from the Alexandria database"}, "values": {"r²SCAN_gap_without_the_coupling_eV": 0.13, "r²SCAN_gap_with_the_coupling_eV": 0.1, "valence_top_at": "zone-boundary point k = (0, 0.5, 0)", "conduction_bottom_at": "zone-boundary point k = (0.5, 0, 0)", "valence_spin_splitting_meV": 0, "valence_spin_splitting_coefficient_α_eV_Å": 0, "conduction_spin_splitting_meV": 0, "conduction_spin_splitting_coefficient_α_eV_Å": 0}, "ground_state": {"method": "r²SCAN", "program": "dft", "energy_above_hull_meV_per_atom": 27, "magnetic_order": "none"}, "notes_on_the_results": {"notes": ["Without the coupling, neither edge is a threefold level that lies clear of the other bands, so no split-off energy is given."]}, "run_times": {"this_property": ["r²SCAN+SOC single point with band energies (8 atoms, 80 k-points, with a search for the band edges over many further k-points): 17 s on 16 vCPUs (Intel Xeon)."]}}